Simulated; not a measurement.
{"formula": "RbBa2PuBr8", "space_group": "Pmmm", "property": "band gap", "method": {"name": "HSE06, without phonons or spin–orbit coupling", "program": "dft", "known_error": "We have no test on such magnets, and in our tests on four magnetic dioxides of actinides HSE06 missed the measured gap by 0.3 eV on average."}, "notes": ["The least direct gap is taken within one spin.", "Spin–orbit coupling, which is left out, splits a partly filled f shell, and may change this gap markedly.", "Coordinates of k are in the reciprocal axes of the conventional cell.", "The remaining notes are on the crystal's structure and ground state.", "A partly filled 5f shell has several states in r²SCAN, and a calculation can end in one that is up to 0.1 eV per atom above the lowest, with another gap and another ranking of the magnetic orders.", "r²SCAN puts the filled 5f levels of plutonium too high and the empty ones too low, so the real gap may be much wider than r²SCAN's, as it was by 1.5 to 2 eV in our tests of three dioxides.", "r²SCAN+rVV10 can choose the wrong magnetic order, or give one to a crystal that really has none."], "caution": "The crystal's structure or ground state is in some doubt; see the notes after the results.", "values": {"band_gap_eV": 2.99, "gap_type": "indirect", "valence_top_at": "zone-boundary point k = (0, 0, 0.5)", "conduction_bottom_at": "zone-boundary point k = (0, 0.5, 0)", "least_direct_gap_eV": 3.04, "least_direct_gap_at": "zone-boundary point k = (0, 0, 0.5)", "band_gap_with_spin_orbit_eV": null}, "structure": {"cell": {"a": 5.416, "b": 7.583, "c": 10.501}, "sites": [["Rb", "1a", 0, 0, 0], ["Ba", "2t", 0.5, 0.5, 0.247], ["Pu", "1c", 0, 0, 0.5], ["Br", "2o", 0.5, 0.2565, 0], ["Br", "2p", 0.5, 0.2213, 0.5], ["Br", "4u", 0, 0.2459, 0.2815]], "relaxed_in": "r²SCAN+rVV10", "starting_structure": "a calculated one from the Alexandria database"}, "ground_state": {"method": "r²SCAN+rVV10", "program": "dft", "energy_above_hull_meV_per_atom": 63, "band_gap_eV": 0.9, "band_gap_with_spin_orbit_eV": 0.8, "magnetic_order": "ferromagnetic", "kind_of_order_is_decided_in_this_method": false}, "notes_on_the_results": {"notes": ["Both edges belong to the majority spin.", "HSE06 with spin–orbit coupling isn't set up here for magnets. The change that the coupling makes in r²SCAN+rVV10 would leave a gap of 2.88 eV, but what it does to this partly filled shell there needn't hold in HSE06.", "The remaining notes are on the crystal's structure and ground state.", "The crystal's relaxation moved far from the starting structure.", "The crystal's relaxation began in space group P2/m with 12 atoms in the primitive cell, and ended within 0.03 Å of the higher symmetry of space group Pmmm.", "The ground state's moments on plutonium are the spins alone, without the orbital moments that spin–orbit coupling brings. The real moments on plutonium, and their order, may be quite different, or they may vanish.", "The magnetic order is undecided, since the lowest states are too close to rank with confidence.", "The gap depends on the order: in r²SCAN+rVV10 and on the same k-points, another state, with opposed spins and no net moment, has a gap that is 0.11 eV wider."]}, "run_times": {"this_property": ["HSE06 single point with band energies, 2 runs (12 atoms, 16 k-points, bands at 4 k-points, spin-polarised): 4.7 to 4.8 min each on 16 vCPUs (Intel Xeon).", "PBEsol+U single point, 2 runs (12 atoms, 6 k-points, spin-polarised): 18 to 23 s each on 4 vCPUs (Intel Xeon).", "PBEsol+U search for the lowest filling of the orbitals (12 atoms, 6 k-points, spin-polarised, light settings): 45 s on 4 vCPUs (Intel Xeon).", "Together these used 2.6 vCPU-hours."]}}